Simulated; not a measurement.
{"title": "Diffusion of Ti through V₂AlC, by Al vacancies", "series": ["Guests in V₂AlC, on the Al site", "Ti in conducting carbides, on a metal's site"], "method": "Plane-wave PAW DFT in our DFT code, in a neutral periodic cell of the ideal crystal, of fixed size, at 0 K, with no zero-point energy or spin–orbit coupling. The learned potential PET-OMat-S 1.0 proposed starting structures, and gives none of the values. r²SCAN relaxed them with quicker settings: a 2×2×2 k-mesh, a smearing of 0.2 eV, coarser grids, larger cores for a host's late metals, and plane waves that fade out around 390 eV. r²SCAN's energies are single points at those structures, on a 6×6×5 mesh (interpolated from a coarser one) with that cutoff at 390 eV and a search for lower electronic and magnetic states, and are extrapolated from a smearing of 0.1 eV to none. PBEsol, RPBE and optB86b-vdW gave single points on the coarse mesh, with spin only where r²SCAN has moments and with those structures stretched to each one's own lattice, and take r²SCAN's correction for the mesh. ", "search": "The potential found 10 forms and tried 33 paths between them. r²SCAN then made 11 relaxations, screened the saddles that could matter by single points, and made 3 climbing-image elastic bands, from bent starts. No saddle's vibrations were calculated. The search allows one vacancy, within 5.7 Å of the guest, and at most one host atom on a wrong site, so it leaves out clusters of vacancies. This is diffusion through the perfect lattice, while in a real film grain boundaries are often much faster.", "definitions": "The migration barrier is the highest saddle of the lowest path found on which the guest can travel without end, over the defect's lowest form. The pair has to travel as a whole, so the vacancy must also get round the guest, or leave it and come back. A binding energy is positive where the two attract. The activation energies are the highest saddle over the lone guest on its site, with and without the cost of making the vacancy, and hold at low temperature while few guests are paired. But where a vacancy costs less than the binding energy, most guests on these sites are paired in equilibrium, so the one with equilibrium vacancies counts from the pair, and equals the migration barrier. Clusters aren't allowed for. A guest that prefers another sort of site has to pay that difference too. A removed host atom joins its own pure element (body-centred cubic V; face-centred cubic Al; diamond), so energies for different sites aren't for one equilibrium. A relaxation volume is by how much the defect would swell the crystal at a fixed shape (which the bulk modulus also assumes), and directions are on the conventional cell's three axes.", "known_errors": "Against measurements, the main method's activation energies with equilibrium vacancies, taken at a pure element's chemical potential or midway between the two and not at these records' narrower limits, were 51% off on average (2.25 eV, and at worst 101% too high, for Mo in MoSi₂) for 10 cases in TiC, ZrC, NbC, NiAl, MoSi₂, TiSi₂, CoSi₂ and TiN, and 9 were too high. That misses our mark for the values. The other functionals erred alike. The cell's size and the search's limits explain a part. The rest, which wasn't tested, is probably that real samples are off stoichiometry, and diffuse by clusters of defects or along boundaries. So diffusion in a real film may be many decades faster. The barrier wasn't checked apart from the other terms. In tests, a final mesh 1.6 times as dense moved 9 barriers by 0.01 eV on average (0.4% of their size, and 0.03 eV at most), and 21 vacancies' formation energies by 0.03 eV on average (1.4% of their size, and 0.13 eV at most). Cells of twice the size moved 14 barriers by 0.09 eV on average (3.0% of their size, and 0.39 eV at most), and 12 vacancies' formation energies by 0.07 eV on average (2.3% of their size, and 0.29 eV at most). VASP in our DFT code's place moved 7 barriers by 0.01 eV on average (0.3% of their size, and 0.02 eV at most), and 4 vacancies' formation energies by 0.01 eV on average (0.3% of their size, and 0.02 eV at most). The search can miss a lower path or form. Of 53 routes that a test searched again, twice as hard and with other potentials, 4 ended with a saddle or a resting form over 0.1 eV lower, and 2 with one that much higher, by up to 23% of the barrier. Binding energies are less sure in proportion. The denser mesh moved 7 of them by 0.03 eV on average (9% of their size, and 0.06 eV at most), and the larger cells moved 10 by 0.04 eV (10%, and 0.14 eV at most).", "host": {"name": "V₂AlC", "structure": "layered MAX phase", "space_group": "P6_3/mmc (194)", "r²SCAN lattice constants, Å": [2.886, 2.886, 13.119], "r²SCAN bulk modulus, GPa": 185, "supercell": "128 sites, at least 11.54 Å from their images", "formation energy, eV per atom": {"r²SCAN": -0.62, "PBEsol": -0.58, "RPBE": -0.56, "optB86b-vdW": -0.57}}, "values": {"migration barrier, eV": {"r²SCAN": 1.1, "PBEsol": 1.01, "RPBE": 0.99, "optB86b-vdW": 1.01}, "vacancy's formation energy, eV": {"against pure Al": {"r²SCAN": 2.98, "PBEsol": 2.94, "RPBE": 2.66, "optB86b-vdW": 2.86}}, "activation energy with equilibrium vacancies, eV": {"against pure Al": {"r²SCAN": 4.09, "PBEsol": 3.97, "RPBE": 3.67, "optB86b-vdW": 3.89}}, "binding energy of the lowest pair, eV": {"r²SCAN": -0.01, "PBEsol": -0.02, "RPBE": -0.02, "optB86b-vdW": -0.02}, "activation energy at a fixed concentration of vacancies, eV": {"r²SCAN": 1.11, "PBEsol": 1.03, "RPBE": 1.01, "optB86b-vdW": 1.03}, "r²SCAN binding energy of a pair 5.0 Å apart, eV": -0.01, "the path's highest hop that moves the guest": {"in which": "the guest moves 2.89 Å", "its top over the lowest pair, eV": {"r²SCAN": 1.1, "PBEsol": 1.01, "RPBE": 0.99, "optB86b-vdW": 1.01}}, "directions": "That barrier is for travel within the (0 0 1) plane or any equivalent. No way in all three dimensions was established. A vacancy that goes further than 5.7 Å from the guest wasn't tried, and might open more directions at that barrier.", "agreement": "r²SCAN, PBEsol, RPBE and optB86b-vdW put the migration barrier from 0.99 to 1.10 eV, a spread of 10% of r²SCAN's value."}, "rates": {"about": "Each is log₁₀ of a rate in s⁻¹, as ν exp(−E/kT) with that functional's energy. ν is 3.5 THz, the frequency in a sine-shaped well of the limiting hop's r²SCAN height, length and mass. That leaves out the entropy and the number of equivalent hops, which can add two or more decades, and an error of 0.1 eV is 0.75 decades at 400 °C.", "one pair's passages over the highest saddle": {"100 °C": {"r²SCAN": -2.3, "PBEsol": -1.1, "RPBE": -0.9, "optB86b-vdW": -1.1}, "400 °C": {"r²SCAN": 4.3, "PBEsol": 5.0, "RPBE": 5.1, "optB86b-vdW": 5.0}, "800 °C": {"r²SCAN": 7.4, "PBEsol": 7.8, "RPBE": 7.9, "optB86b-vdW": 7.8}}}, "the lowest form, in r²SCAN": {"form": "The guest is on a site of Al, 0.01 Å from its centre. Empty site: Al (5.0 Å from the guest).", "guest's nearest atoms' distances, Å": {"V": [2.73, 2.74, 2.74, 2.74, 2.75, 2.75], "Al": [2.87, 2.87, 2.89, 2.89, 2.9, 2.9]}, "guest's moment, μB": 0.0, "relaxation volume, Å³": 1.1, "atoms around the guest (x y z from it, Å)": "V 1.44 0.83 2.17; V 1.44 0.83 -2.17; V -0.01 -1.67 2.17; V -1.46 0.83 -2.17; V -0.01 -1.68 -2.17; V -1.46 0.83 2.17; Al 1.40 -2.51 0.00; Al -1.47 2.47 0.00; Al -1.43 -2.51 0.00; Al -2.89 0.02 0.00; Al 2.90 0.08 0.00; Al 1.52 2.48 0.00"}, "the highest saddle, in r²SCAN": {"on a hop in which": "the guest moves 2.89 Å", "guest's nearest atoms' distances, Å": {"V": [2.46, 2.47, 2.97, 2.97, 2.98, 2.98], "Al": [2.56, 2.7]}, "guest's moment, μB": 0.51, "relaxation volume, Å³": 1.9, "atoms around the guest (x y z from it, Å)": "V 0.00 1.06 2.22; V 0.00 1.07 -2.22; Al 0.01 -2.56 0.00; Al 0.00 2.70 0.00; V -1.40 -1.49 2.16; V 1.40 -1.49 2.16; V -1.40 -1.49 -2.16; V 1.40 -1.49 -2.16; C 0.00 -0.65 3.31; C 0.00 -0.65 -3.32"}, "path": {"about": "Energies here are r²SCAN's with the quicker settings, over form A, which is the lowest with the final ones. These hops can be repeated without end, and each round advances the guest by 2.5 Å along [1 -1 0] on average.", "forms": {"A": {"energy, eV": 0.0, "form": "The guest is on a site of Al, 0.01 Å from its centre. Empty site: Al (5.0 Å from the guest)."}, "B": {"energy, eV": 0.15, "form": "The guest is on a site of Al, 0.01 Å from its centre. Empty site: Al (2.9 Å from the guest)."}, "C": {"energy, eV": 0.04, "form": "The guest is on a site of Al, 0.03 Å from its centre. Empty site: Al (5.0 Å from the guest)."}}, "hops": [{"from": "A", "to": "B", "in which": "an atom of Al moves 2.74 Å", "top, eV": 0.94}, {"from": "B", "to": "C", "in which": "an atom of Al moves 2.79 Å", "top, eV": 1.02}, {"from": "C", "to": "B", "in which": "an atom of Al moves 2.79 Å", "top, eV": 1.02}, {"from": "B", "to": "B", "in which": "the guest moves 2.89 Å", "top, eV": 1.12}, {"from": "B", "to": "A", "in which": "an atom of Al moves 2.74 Å", "top, eV": 0.94}]}, "run_times": ["r²SCAN relaxation of the perfect supercell, in our DFT code (128 atoms): 65 s on 16 vCPUs (AMD EPYC).", "r²SCAN single points at the full cutoff, on the fine mesh with a search for lower electronic states, and on the coarse mesh, in our DFT code, 2 runs (127 to 128 atoms): 809 to 1,558 s each on 16 vCPUs (AMD EPYC).", "single points in PBEsol, RPBE, optB86b-vdW, in our DFT code, 2 runs (127 to 128 atoms): 161 to 207 s each on 8 vCPUs (AMD EPYC).", "relaxations of a reference crystal or molecule in each functional, in our DFT code, 10 runs (1 to 8 atoms): 4 to 51 s each on 8 vCPUs (AMD EPYC, Intel Xeon).", "a search for forms and paths with the learned potential PET-OMat-S 1.0, which only proposes structures (127 atoms): 451 s on 8 vCPUs (AMD EPYC).", "a stretch of the search for the lowest path, which is many r²SCAN relaxations and elastic bands, in our DFT code (127 atoms): 198 s on one H100.", "r²SCAN single points at the full cutoff, on the fine mesh with a search for lower electronic states, and on the coarse mesh, in our DFT code, 6 runs (127 to 128 atoms): 28 to 63 s each on one H100.", "single points in PBEsol, RPBE, optB86b-vdW, in our DFT code, 2 runs (127 to 128 atoms): 20 to 51 s each on one H100.", "single points in HSE06, in our DFT code (127 atoms): 200 s on one H100.", "a search for single sites' forms with the learned potential PET-OMat-S 1.0, which only proposes structures, 2 runs (127 to 128 atoms): 90 to 288 s each on 4 vCPUs (AMD EPYC).", "r²SCAN relaxations of one site, in our DFT code, 2 runs (127 to 128 atoms): 174 to 288 s each on 8 vCPUs (AMD EPYC)."]}